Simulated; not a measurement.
{"formula": "Tl3Sr2PaS6", "space_group": "C2/m", "property": "band gap under pressure", "method": {"name": "r²SCAN+rVV10, from cells of slightly less and more volume with the shape and atoms relaxed, at 0 K", "program": "dft", "known_error": "In our tests of r²SCAN on nine mostly stiff crystals without moments, the gap's dE/d ln V was on average 1.0 eV from the measured one and its dE/dP 7 meV per GPa, though a soft crystal's error per GPa can be many times that."}, "notes": ["The slopes leave out spin–orbit coupling, which can change them.", "The remaining notes are on the crystal's structure and ground state.", "Few compounds of Pa have been made, so a missing competing phase is likelier than usual.", "The gap in r²SCAN+rVV10 is typically 20 to 30% too narrow, by our tests.", "With spin–orbit coupling a gap in r²SCAN+rVV10 is usually too narrow, so it needn't be nearer the real one than the gap without."], "structure": {"cell": {"a": 7.303, "b": 12.575, "c": 7.701, "beta": 107.99}, "sites": [["Tl", "2a", 0, 0, 0], ["Tl", "4g", 0, 0.3307, 0], ["Sr", "4h", 0, 0.1659, 0.5], ["Pa", "2d", 0, 0.5, 0.5], ["S", "4i", 0.2718, 0, 0.7153], ["S", "8j", 0.2182, 0.3504, 0.7048]], "relaxed_in": "r²SCAN+rVV10", "starting_structure": "a calculated one from the Alexandria database"}, "values": {"gap_slope_with_pressure_meV_per_GPa": -44.6, "gap_slope_with_log_volume_eV": 1.85, "least_direct_gap_slope_with_log_volume_eV": 1.41, "hydrostatic_bulk_modulus_GPa": 41.5}, "ground_state": {"method": "r²SCAN+rVV10", "program": "dft", "energy_above_hull_meV_per_atom": 0, "band_gap_eV": 1.81, "band_gap_with_spin_orbit_eV": 1.69, "magnetic_order": "none"}, "notes_on_the_results": {"notes": ["With 2% less and more volume (steps of 0.02 in ln V), and the shape and atoms relaxed, the pressure changes by +0.87 and −0.79 GPa, which is a bulk modulus of 41.5 GPa. Each 1% of volume changes a by 0.29%, b by 0.35% and c by 0.37%, and the angles too.", "The r²SCAN+rVV10 gap changes by −38 meV when squeezed and by +36 meV when stretched, so dE/d ln V is 1.85 eV and dE/dP is −44.6 meV per GPa.", "The least direct gap changes by −29 meV when squeezed and by +27 meV when stretched, so its dE/d ln V is 1.41 eV and its dE/dP is −34.1 meV per GPa."]}, "run_times": {"this_property": ["r²SCAN+rVV10 relaxation in a fixed cell, 7 runs (12 atoms, 5×5×5 k-mesh): from 12 s (1 step) to 28 s (4 steps) on 16 vCPUs, summing to 2.1 min.", "r²SCAN+rVV10 single point with band energies, 3 runs (12 atoms, 30 k-points, bands at 58 k-points): 9 to 18 s each on 16 vCPUs (Intel Xeon), summing to 37 s.", "Together these used 44 vCPU-minutes."]}}